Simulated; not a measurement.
{"material": "amorphous Hf₇₉Mg₁₆La₅ oxide", "nominal_atomic_percent": {"Hf": 28.06, "La": 1.78, "Mg": 5.68, "O": 64.48}, "how_its_cells_were_made": "The learned potential PET-MAD-S 1.6 cooled 6 melts of about 100 atoms (starting temperature 4200 to 4500 K) at 93 to 280 K/ps, with its pressure corrected to DFT's, to 45% of their starting temperature, and then to 300 K in a few ps. VASP, in r²SCAN+rVV10 without spin, then relaxed each glass's atoms and volume at 0 K. Springs kept the hot anions from pairing. So fast a quench leaves more disorder than a real glass has, and the composition may really crystallise or unmix.", "cell": "Number 3 of 6. One cell's values scatter about the glass's.", "atoms_in_the_cell": {"Hf": 28, "La": 2, "Mg": 6, "O": 65}, "structure": {"method": "A learned potential's quench, last relaxed in r²SCAN+rVV10 by our DFT code.", "cubic_cell_side_angstrom": 10.814, "positions_angstrom": {"Hf": [[5.2, 5.95, 2.14], [2.51, 8.81, 2.11], [3.4, 0.67, 3.96], [4.69, 7.73, 9.17], [1.28, 4.68, 6.8], [7.07, 1.97, 3.95], [5.78, 9.24, 2.6], [8.54, 10.65, 1.95], [9.57, 1.78, 6.12], [6.86, 2.1, 7.94], [0.09, 10.05, 7.54], [8.13, 7.19, 3.45], [10.71, 7.18, 9.2], [2.16, 5.62, 3.63], [6.81, 2.79, 0.37], [1.8, 2.58, 9.26], [4.6, 4.49, 8.44], [3.68, 2.98, 1.16], [3.91, 0.78, 7.23], [9.97, 4.49, 4.13], [7.6, 6.98, 8.4], [5.03, 6.84, 5.29], [9.18, 4.11, 8.71], [2.67, 6.02, 10.8], [4.4, 3.48, 5.22], [2.77, 8.88, 5.95], [10.07, 7.14, 6.13], [2.23, 10.13, 9.96]], "La": [[0.41, 1.74, 2.04], [7.05, 9.72, 6.16]], "Mg": [[0.0, 9.76, 4.44], [5.74, 0.0, 10.18], [9.32, 0.82, 9.48], [7.65, 8.23, 0.37], [7.14, 5.08, 5.84], [9.62, 5.56, 0.73]], "O": [[6.45, 3.63, 4.79], [0.18, 0.49, 5.85], [0.51, 5.88, 5.05], [9.18, 8.46, 4.82], [6.14, 8.46, 4.44], [3.41, 4.02, 10.16], [3.22, 1.15, 9.11], [9.5, 8.32, 7.76], [5.6, 4.06, 1.43], [3.02, 7.13, 5.04], [2.69, 2.08, 2.73], [4.2, 9.59, 9.8], [0.58, 5.92, 10.61], [5.95, 6.03, 8.84], [5.97, 3.35, 9.36], [5.05, 1.68, 0.52], [0.68, 8.7, 6.03], [6.99, 7.16, 6.54], [2.48, 4.31, 5.24], [7.69, 1.92, 1.99], [9.11, 2.65, 4.23], [2.37, 10.09, 7.56], [0.7, 4.19, 2.96], [6.47, 6.08, 3.95], [3.08, 5.04, 1.74], [5.03, 1.88, 3.91], [8.79, 8.64, 2.05], [4.23, 10.29, 5.57], [10.0, 0.18, 3.23], [5.79, 0.29, 7.84], [7.04, 10.68, 3.58], [4.14, 10.29, 2.47], [7.58, 4.07, 7.45], [0.6, 0.83, 8.96], [2.03, 9.83, 4.02], [2.75, 3.66, 7.75], [0.91, 6.55, 7.56], [8.8, 5.87, 5.11], [5.03, 2.65, 7.08], [8.6, 4.01, 10.61], [6.69, 8.51, 9.3], [9.68, 0.59, 0.54], [6.68, 7.36, 1.85], [8.88, 6.97, 10.23], [6.74, 9.94, 0.92], [3.31, 6.21, 8.86], [4.25, 5.22, 3.89], [9.06, 10.78, 7.52], [2.43, 8.09, 0.14], [4.42, 8.06, 7.05], [9.06, 2.25, 8.1], [10.53, 3.6, 6.1], [9.37, 5.92, 7.88], [9.11, 5.64, 2.58], [1.44, 7.27, 2.69], [0.61, 9.03, 9.31], [7.35, 1.27, 9.8], [3.09, 1.78, 5.66], [4.21, 7.75, 2.64], [0.37, 3.89, 8.63], [1.74, 2.57, 0.38], [5.0, 5.16, 6.45], [7.54, 1.35, 5.92], [1.8, 10.49, 1.03], [4.64, 6.66, 0.23]]}}, "density": {"method": "The volume that VASP's r²SCAN+rVV10 gave after the learned potential's quench.", "known_error": "It was 4% from the measured density (root mean square) in 45 oxide glasses and dense films.", "g_per_cm3": 8.48}, "thermal_conductivity": {"method": "Calculated by the harmonic theory of Allen and Feldman, in r²SCAN+rVV10 without spin, by our plane-wave PAW DFT code. That relaxed the cell's atoms again at its volume, to 0.003 eV/Å, and found its force constants by perturbation theory, at 500 eV and Γ. They were interpolated to 4×4×4 wavevectors, with the long-ranged forces of the Born charges. A mode's diffusivity sums its couplings to the others by the heat flux, and we gave that sum's delta function a Gaussian's standard deviation of 1.1 meV, which is four spacings of the lower half of the modes. The modes have Bose–Einstein statistics, and the structure is frozen at every temperature. Anharmonicity, the long free paths of sound waves, any electrons' heat and a film's interfaces are left out.", "known_error": "It usually reads low, and it failed its check on films. For about 55 bulk oxide glasses at room temperature, it gave a median 0.8 of the measured value, and 0.65 to 1.1 for eight in ten. About a quarter of those were measured as diffusivities, which we multiplied by our own heat capacities. For 19 oxide and nitride films the median was 0.8 too, but that range was 0.5 to 1.6, and it predicted the changes between one laboratory's films no better than assuming none. In–Zn and In–Ga–Zn oxides read 0.45 to 0.75, and no oxide of Hf or Zr could be checked. Other temperatures are nearly unchecked, and the cold values can be much lower still, as Si₃N₄'s was at 100 K.", "at_300_k_w_per_m_k": 0.806, "along_x_y_and_z_at_300_k_w_per_m_k": [0.764, 0.858, 0.795], "by_temperature_w_per_m_k": {"100 K": 0.38, "150 K": 0.535, "200 K": 0.655, "250 K": 0.743, "300 K": 0.806, "400 K": 0.884, "500 K": 0.927, "600 K": 0.953}}, "dielectric_response": {"method": "Perturbation theory in r²SCAN+rVV10 by our DFT code, on a shifted 2×2×2 mesh, with the ions' part from the harmonic modes at Γ. One soft mode can dominate that part in a cell.", "known_error": "These weren't themselves checked against measurements. In 356 oxide cells both constants were a median 2% above those of a method in VASP, whose static constant erred by about 25% against measured oxides. That one was 1.6 to 1.8 times too high for five of nine films with much La or Zr, and only 0.4 to 0.6 of the four highest measured constants, those of Nb₂O₅, SrTa₂O₆, LaLuO₃ and a bismuth borate.", "electronic_dielectric_constant": 4.11, "static_dielectric_constant": 17.3, "mean_born_charges_e": {"Hf": 4.77, "La": 4.37, "Mg": 2.21, "O": -2.39}}, "notes_on_the_results": {"remarks": ["1 of the 6 melts showed Bragg peaks at first, and ended amorphous only when cooled again, faster."]}, "run_times": ["r²SCAN+rVV10 relaxation, perturbation theory with a field and Allen–Feldman sums in our DFT code (101 atoms): 834 s on 16 vCPUs (AMD EPYC)."]}